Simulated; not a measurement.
{"formula": "Li2CeMoO4", "space_group": "I-4m2", "property": "orbital make-up of the electronic states", "method": {"name": "r²SCAN+U (U = 1 eV on Ce and 2.7 eV on Mo), with Löwdin's projections of the states", "program": "dft", "known_error": "We haven't tested it with a U on an f shell, and without a U another choice of orbitals often changes a share by 10 to 60% of itself, and typically moves a centre by 0.1 eV, or by 0.3 for an early metal's d and 0.7 for a metal's p."}, "notes": ["The DFT code projects the states on free atoms' orbitals, made orthogonal by Löwdin's method, and our own script averages over energy, so counts and shares are approximate.", "A shell's centre is the mean energy of the middle 80% of its filled states, over all its element's atoms, and its marks are the means around their 10% and 90% points. Its count includes its share of the bonds, so a formally empty shell has one too.", "What a shell has below the lowest energy that is counted, as in the 2s bands of N, O and F, is left out, so its count can be short.", "Energies are from the valence-band top, and states are counted down to −12 eV. A shell may have gaps between its marks, so its centre is a mean and needn't be a level. Weight in a distant band can pull a mark far out, and the centre too.", "The U lowers the filled states of the shell that it acts on and raises the empty ones, so these figures depend on its size.", "The shares of the highest filled and the lowest empty state are means over any states that are degenerate with them. Those within 0.3 eV can differ, since a flatter band nearby can outweigh that state.", "The rest of the states lies in shells that aren't named, such as most elements' outer s, or in no orbital, as between the atoms. Most metals' empty p shells aren't projected on, so their neighbours' counts and shares take in part of that weight.", "The d shell of Ce is wide enough to take in part of the neighbours' states, so its weight in the filled states can be too high.", "These states are calculated without spin–orbit coupling, which would split Ce 4f.", "The remaining notes are on the crystal's structure and ground state.", "The gap in r²SCAN+U may be too narrow, but a U on Mo or W can also open a gap in a crystal that is really a metal.", "r²SCAN+U can choose the wrong magnetic order, or give one to a crystal that really has none."], "caution": "The crystal's structure or ground state is in some doubt; see the notes after the results.", "values": {"filled_shells": {"Ce 5d": {"electrons_per_atom": 1.3, "centre_eV": -6.11, "lower_mark_eV": -7.3, "upper_mark_eV": -4.5}, "Ce 4f": {"electrons_per_atom": 1.3, "centre_eV": -0.63, "lower_mark_eV": -4.9, "upper_mark_eV": 0.0}, "Mo 4d": {"electrons_per_atom": 4.1, "centre_eV": -4.91, "lower_mark_eV": -7.1, "upper_mark_eV": -2.4}, "O 2p": {"electrons_per_atom": 5.0, "centre_eV": -5.37, "lower_mark_eV": -6.9, "upper_mark_eV": -3.7}}, "shares_within_0.3_eV_of_the_valence_band_top_percent": {"Ce 4f": 98, "O 2p": 1, "Mo 4d": 1, "the rest": 1}, "shares_within_0.3_eV_of_the_conduction_band_bottom_percent": {"Mo 4d": 72, "Ce 5d": 6, "Ce 4f": 5, "O 2p": 5, "the rest": 12}, "shares_of_the_highest_filled_state_percent": {"Ce 4f": 98, "O 2p": 1, "Mo 4d": 1}, "shares_of_the_lowest_empty_state_percent": {"Mo 4d": 85, "O 2p": 2, "the rest": 13}}, "structure": {"cell": {"a": 4.444, "c": 10.054}, "sites": [["Li", "2a", 0, 0, 0], ["Li", "2c", 0, 0.5, 0.25], ["Ce", "2b", 0, 0, 0.5], ["Mo", "2d", 0, 0.5, 0.75], ["O", "4e", 0, 0, 0.2514], ["O", "4f", 0, 0.5, 0.5382]], "relaxed_in": "r²SCAN+U (U = 1 eV on Ce and 2.7 eV on Mo)", "starting_structure": "a calculated one from the Alexandria database"}, "ground_state": {"method": "r²SCAN+U", "program": "dft", "energy_above_hull_meV_per_atom": 140, "magnetic_order": "antiferromagnetic"}, "notes_on_the_results": {"notes": ["The remaining notes are on the crystal's structure and ground state.", "One compound that might be among its lowest competing phases, LiCe₉Mo₁₆O₃₅ (space group C2/m, with 61 atoms in its primitive cell), went uncalculated, so the energy above the hull may be too low.", "The lowest calculated mixture of competing phases rests on the fitted energy of Mo, with which that metal's compounds are usually off by 0.1 eV for each of its atoms, and seldom by over 0.3. Alloys and other metal-rich compounds of Mo are left out in r²SCAN+U, and one of them might lower the mixture.", "The electrons with a U may settle in several states, and this is the lowest that a search found in this cell."]}, "run_times": {"this_property": ["r²SCAN+U single point with density of states (16 atoms, 100 k-points, 1,089-point k-mesh for the density of states, spin-polarised): 2.6 min on 16 vCPUs (Intel Xeon)."]}}